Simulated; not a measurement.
{"formula": "Ti4CrSb2", "space_group": "I4/mcm", "property": "orbital make-up of the electronic states", "method": {"name": "r²SCAN, with Löwdin's projections of the states", "program": "our DFT code", "known_error": "In our tests on 61 crystals, our DFT code and VASP agreed within 0.05 eV on a centre and 1 point on a share nine times in ten, but another choice of orbitals often changes a share by 10 to 60% of itself, and typically moves a centre by 0.1 eV, or by 0.3 for an early metal's d and 0.7 for a metal's p."}, "notes": ["Our DFT code projects the states on free atoms' orbitals, made orthogonal by Löwdin's method, and our own script averages over energy, so counts and shares are approximate.", "A shell's centre is the mean energy of the middle 80% of its filled states, over all its element's atoms, and its marks are the means around their 10% and 90% points. Its count includes its share of the bonds, so a formally empty shell has one too.", "Energies are from the Fermi level, and states are counted down to −17 eV. A shell may have gaps between its marks, so its centre is a mean and needn't be a level. Weight in a distant band can pull a mark far out, and the centre too.", "Densities of states are of both spins, and are converged to about 5%, except beside narrow peaks and in dips. Those at the Fermi level are averaged over about 0.1 eV, so beside a steep edge they take in its tail.", "The rest of the states lies in shells that aren't named, such as most elements' outer s, or in no orbital, as between the atoms. Most metals' empty p shells aren't projected on, so their neighbours' counts and shares take in part of that weight.", "These states are calculated without spin–orbit coupling, which would split Sb 5p.", "The remaining notes are on the crystal's structure and ground state.", "r²SCAN puts the magnetic metals Cr, Fe and Co too low in energy beside many of their compounds, so one that has been made can seem unstable, most of all where that element is among its competing phases."], "caution": "The crystal's structure or ground state is in some doubt; see the notes after the results.", "structure": {"cell": {"a": 10.334, "c": 5.017}, "sites": [["Ti", "16k", 0.0801, 0.1985, 0], ["Cr", "4a", 0, 0, 0.25], ["Sb", "8h", 0.1454, 0.6454, 0]], "relaxed_in": "r²SCAN", "starting_structure": "a guess, made by putting other elements into another crystal's structure, and relaxing or resizing it with learned potentials"}, "values": {"filled_shells": {"Ti 3d": {"electrons_per_atom": 2.9, "centre_eV": -1.5, "lower_mark_eV": -3.6, "upper_mark_eV": -0.3}, "Cr 3d": {"electrons_per_atom": 5.2, "centre_eV": -1.76, "lower_mark_eV": -2.9, "upper_mark_eV": -0.8}, "Sb 5s": {"electrons_per_atom": 1.6, "centre_eV": -9.63, "lower_mark_eV": -10.5, "upper_mark_eV": -6.2}, "Sb 5p": {"electrons_per_atom": 3.8, "centre_eV": -2.9, "lower_mark_eV": -4.7, "upper_mark_eV": -0.9}}, "states_at_the_fermi_level_per_eV_per_atom": 0.28, "mean_states_per_eV_per_atom_in_ranges_from_the_fermi_level": {"−1.5 to 0 eV": 1.07, "−0.3 to 0 eV": 0.7, "0 to 0.3 eV": 0.28, "0 to 1.5 eV": 1.04}, "shares_at_the_fermi_level_percent": {"Ti 3d": 76, "Cr 3d": 11, "Sb 5p": 7, "the rest": 6}, "states_at_the_fermi_level_per_eV_per_atom_of_its_element": {"Ti 3d": 0.38, "Cr 3d": 0.22, "Sb 5s": 0.004, "Sb 5p": 0.065}}, "ground_state": {"method": "r²SCAN", "program": "our DFT code", "energy_above_hull_meV_per_atom": 91, "magnetic_order": "ferrimagnetic", "kind_of_order_is_decided_in_this_method": false}, "notes_on_the_results": {"notes": ["Within 1.5 eV of the Fermi level the density of states, per eV and atom and averaged over about 0.1 eV, is highest (1.47) at +1.15 eV. Within 1.5 eV of the Fermi level it is lowest (0.25) at +0.10 eV.", "The remaining notes are on the crystal's structure and ground state.", "The magnetic order is undecided, since the lowest states are too close to rank with confidence. DFT often gives a metal weak moments that the real one lacks, so this one's may not be real."]}, "run_times": {"this_property": ["Our DFT code, r²SCAN single point with density of states (14 atoms, 8×8×8 k-mesh, 15×15×15 k-mesh for the density of states, spin-polarised): 5.7 min on 16 vCPUs (Intel Xeon)."]}}